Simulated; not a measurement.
{"formula": "NaBeAs", "space_group": "P6_3/mmc", "property": "phonon spectrum", "method": {"name": "harmonic phonons by finite displacements in r²SCAN", "program": "Our DFT code for the forces and phonopy 4.13 for the interpolation, with our own scripts for the force constants and sums", "known_error": "In our tests of r²SCAN on insulators without moments, the highest optical frequency at Γ, without any longitudinal shift, was typically 1.3% from the measured one (91 crystals) and the entropy at 298 K 1.2% (62), with nine in ten within about 6 and 4%, but one soft polar mode was 30% too low."}, "notes": ["The force constants are from frozen waves at 8 distinct wavevectors, on a superlattice that is at least 15 Å across.", "The LO–TO splitting is from Born charges and ε∞ found by perturbation theory in our DFT code with r²SCAN.", "The optical frequencies at Γ are without the shift of the longitudinal modes.", "The sums over the modes are given whether or not the crystal survives to each temperature, and leave out anharmonicity and thermal expansion.", "An instability between the calculated wavevectors could be missed, as could a weak one to a uniform strain.", "The Debye temperature is that of a Debye spectrum with the same mean frequency, and can lie far from the usual one, which rests on the sound waves.", "The dispersion's lines are in the reciprocal axes of the conventional cell, and run from Γ up to the wave that doubles the primitive cell. A point with * is interpolated, which is least sure for the lowest branches, and can make a real mode imaginary. At ζ = 0 the longitudinal modes have their shift for that direction.", "The remaining notes are on the crystal's structure and ground state.", "The gap in r²SCAN is typically 20 to 30% too narrow, by our tests."], "values": {"has_imaginary_modes": false, "highest_frequency_cm-1": 621, "optical_frequencies_at_gamma_cm-1": [68, 68, 105, 123, 123, 139, 139, 169, 214, 314, 314, 582, 582, 582, 582], "highest_longitudinal_frequency_at_gamma_cm-1": 621, "frequencies_at_zone_boundary_cm-1": {"A": [45, 45, 45, 45, 73, 73, 132, 132, 132, 132, 216, 216, 314, 314, 582, 582, 582, 582], "M": [88, 89, 129, 129, 134, 134, 147, 158, 162, 168, 235, 236, 370, 376, 539, 540, 606, 618], "L": [90, 90, 129, 129, 134, 134, 155, 155, 162, 162, 235, 235, 374, 374, 540, 540, 612, 612]}, "dispersion_cm-1": {"(ζ, 0, 0)": {"ζ = 0": [0, 0, 0, 68, 68, 105, 123, 123, 139, 160, 169, 214, 314, 314, 582, 582, 582, 621], "ζ = 1/8*": [31, 52, 85, 87, 98, 110, 125, 131, 139, 164, 168, 199, 318, 319, 571, 575, 590, 620], "ζ = 1/4": [60, 90, 92, 113, 129, 142, 143, 148, 156, 164, 182, 190, 334, 338, 555, 556, 600, 621], "ζ = 3/8*": [81, 89, 114, 128, 133, 142, 148, 156, 162, 165, 218, 223, 358, 364, 541, 545, 603, 620], "ζ = 1/2": [88, 89, 129, 129, 134, 134, 147, 158, 162, 168, 235, 236, 370, 376, 539, 540, 606, 618]}, "(ζ, ζ, 0)": {"ζ = 0": [0, 0, 0, 68, 68, 105, 123, 123, 139, 160, 169, 214, 314, 314, 582, 582, 582, 621], "ζ = 1/6*": [67, 89, 113, 130, 137, 146, 150, 155, 155, 163, 185, 193, 341, 344, 557, 558, 595, 606], "ζ = 1/4": [85, 89, 136, 138, 149, 158, 161, 161, 174, 174, 213, 216, 363, 365, 549, 551, 577, 582], "ζ = 1/3*": [89, 89, 144, 144, 152, 152, 161, 161, 194, 195, 217, 217, 369, 369, 545, 549, 564, 564], "ζ = 1/2": [88, 89, 129, 129, 134, 134, 147, 158, 162, 168, 235, 236, 370, 376, 539, 540, 606, 618]}, "(0, 0, ζ)": {"ζ = 0": [0, 0, 0, 68, 68, 105, 123, 123, 139, 139, 214, 217, 314, 314, 582, 582, 582, 582], "ζ = 1/8*": [12, 12, 20, 66, 66, 103, 124, 124, 138, 138, 214, 217, 314, 314, 582, 582, 582, 582], "ζ = 1/4*": [23, 23, 39, 61, 61, 96, 126, 126, 137, 137, 214, 216, 314, 314, 582, 582, 582, 582], "ζ = 3/8*": [34, 34, 54, 54, 57, 86, 129, 129, 135, 135, 215, 216, 314, 314, 582, 582, 582, 582], "ζ = 1/2": [45, 45, 45, 45, 73, 73, 132, 132, 132, 132, 216, 216, 314, 314, 582, 582, 582, 582]}}, "density_of_states": {"bin_width_cm-1": 40, "percent_of_modes": [0, 4, 12, 29, 14, 7, 0, 1, 5, 5, 0, 0, 0, 9, 8, 5]}, "mean_frequency_cm-1": 262, "mean_frequency_by_element_cm-1": {"Na": 150, "Be": 480, "As": 157}, "debye_temperature_of_the_mean_frequency_K": 503, "widest_gap_cm-1": 163, "branch_groups": [{"branches": 12, "range_cm-1": [0, 236], "kinetic_energy_percent": {"Na": 50, "As": 48}}, {"branches": 2, "range_cm-1": [314, 376], "kinetic_energy_percent": {"Be": 96}}, {"branches": 4, "range_cm-1": [539, 621], "kinetic_energy_percent": {"Be": 94}}], "zero_point_energy_meV_per_atom": 48.8, "vibrational_free_energy_meV_per_atom": {"50 K": 48, "100 K": 46, "200 K": 31, "298 K": 8, "600 K": -104, "1000 K": -309}, "vibrational_entropy_J_per_K_mol_atoms": {"50 K": 2.2, "100 K": 8.4, "200 K": 19.0, "298 K": 27.0, "600 K": 42.8, "1000 K": 55.2}, "isochoric_heat_capacity_J_per_K_mol_atoms": {"50 K": 5.4, "100 K": 12.3, "200 K": 18.4, "298 K": 21.2, "600 K": 23.8, "1000 K": 24.5}, "isochoric_specific_heat_at_298_K_J_per_g_K": 0.593, "mean_on_site_force_constant_N_per_m": {"Na": 32, "Be": 132, "As": 153}, "rms_displacement_along_one_axis_at_298_K_Å": {"Na": 0.131, "Be": 0.098, "As": 0.093}, "rms_displacement_along_one_axis_at_0_K_Å": {"Na": 0.072, "Be": 0.068, "As": 0.043}, "rms_displacement_by_axis_at_298_K_Å": {"Na": {"c": 0.126, "perpendicular to c": 0.134}, "Be": {"c": 0.117, "perpendicular to c": 0.086}, "As": {"c": 0.122, "perpendicular to c": 0.074}}}, "structure": {"cell": {"a": 3.814, "c": 8.888}, "sites": [["Na", "2a", 0, 0, 0], ["Be", "2c", "1/3", "2/3", 0.25], ["As", "2d", "1/3", "2/3", 0.75]], "relaxed_in": "r²SCAN", "starting_structure": "a measured one from the Crystallography Open Database"}, "ground_state": {"method": "r²SCAN", "program": "our DFT code", "energy_above_hull_meV_per_atom": 0, "magnetic_order": "none"}, "notes_on_the_results": {"notes": ["The zone's boundary is listed only where a wave doubles the cell. The softest mode there has 76% of its kinetic energy on As and 15% on Na, and moves the atoms mostly perpendicular to c.", "The remaining notes are on the crystal's structure and ground state.", "An estimate puts this formula's other structure higher. It rests on a stored DFT result in VASP's r²SCAN, shifted by a fit to the scale of our DFT code's r²SCAN. Only the shift depends on a structure that a learned potential relaxed."]}, "run_times": {"this_property": ["Our DFT code, r²SCAN single point, 7 runs (6 atoms, 256 k-points): 6 to 26 s each on 4 vCPUs (AMD EPYC), summing to 1.9 min.", "Our DFT code, r²SCAN single point, 21 runs: from 9 s (12 atoms, 128 k-points) to 37 s (24 atoms, 64 k-points) on 16 vCPUs (AMD EPYC), summing to 6.9 min.", "Our DFT code, r²SCAN DFPT permittivity and Born charges with their ground state (6 atoms, 147 k-points, further k-points of its own for the field's response): 24 s on 4 vCPUs (AMD EPYC).", "phonopy, phonon spectrum and thermal properties from given force constants (6 atoms): 2 s on 4 vCPUs (Intel Xeon).", "phonopy, phonon density of states from given force constants (6 atoms): 2 s on 4 vCPUs (Intel Xeon).", "phonopy, phonon dispersion from given force constants (6 atoms): 3 s on 4 vCPUs (AMD EPYC).", "Together these used 2.0 vCPU-hours."]}}